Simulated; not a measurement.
{"formula": "LaMg6Zn6", "space_group": "Immm", "property": "relaxed structure and formation energy", "method": {"name": "r²SCAN", "program": "dft", "known_error": "On alloys and other crystals with few anions or none in our tests, it missed measured formation enthalpies by 0.05 eV per atom and volumes by 1.5% on average. Its competing phases and elements may have used any of our builds. Put on one zero, their energies agreed within 0.13 meV per atom in nine of ten, but about one magnetic run in fifty ended in another state."}, "notes": ["A learned potential took the relaxation's first steps, and DFT finished it. No distortion of lower symmetry was looked for, except any that an order of spins or orbitals brings, so the crystal may be unstable against one.", "The hull is built from a list of measured and predicted phases of these elements, in the same method. Most of those were relaxed by a learned potential and then loosely by DFT, which in a few left the potential's cell as it was.", "The states at the Fermi level are averaged over about 0.1 eV.", "A label such as Mg1 counts that element's sites, in the structure's order.", "The formation energy is relative to double hcp La, hcp Mg and hcp Zn.", "Our list of phases has no other structure of this formula, so none was compared."], "values": {"formation_energy_eV_per_atom": -0.202, "energy_above_hull_meV_per_atom": 0, "cohesive_energy_eV_per_atom": 1.97, "band_gap_eV": 0.0, "states_at_fermi_level_per_eV_per_atom": 0.27, "unenhanced_sommerfeld_coefficient_mJ_per_K2_per_mol_of_atoms": 0.63, "density_g_per_cm3": 4.6, "volume_Å3_per_atom": 18.81, "magnetic_order": "none", "dimensions_of_bonding": 3, "is_polar": false, "nearest_neighbours_Å": {"Zn–Zn": 2.69, "Mg–Zn": 2.79, "Mg–Mg": 2.84, "La–Mg": 3.3}, "neighbours": {"La": "8 Mg (4 at 3.30, 2 at 3.31 and 2 at 3.33 Å) and 12 Zn (4 at 3.43 and 8 at 3.63 Å)", "Mg1": "7 Mg (1 at 2.84, 2 at 3.03 and 4 at 3.38 Å), 6 Zn (4 at 2.91 and 2 at 3.02 Å) and 1 La at 3.31 Å", "Mg2": "6 Zn (4 at 2.79 and 2 at 2.86 Å), 4 Mg (2 at 3.03 and 2 at 3.18 Å) and 2 La at 3.30 Å [distorted icosahedron]", "Mg3": "6 Zn (4 at 2.88 and 2 at 2.95 Å), 7 Mg (1 at 2.94, 2 at 3.18 and 4 at 3.38 Å) and 1 La at 3.33 Å", "Zn1": "4 Zn at 2.74 Å, 6 Mg (2 at 2.86, 2 at 2.95 and 2 at 3.02 Å) and 2 La at 3.43 Å [distorted icosahedron]", "Zn2": "4 Zn (2 at 2.69 and 2 at 2.74 Å), 6 Mg (2 at 2.79, 2 at 2.88 and 2 at 2.91 Å) and 2 La at 3.63 Å [icosahedron]"}, "lowest_mixture_of_other_formulas": [{"formula": "LaMg8Zn4", "space_group": "I4/mmm", "share_of_atoms": 0.6, "formation_energy_eV_per_atom": -0.171, "structure_is_from": "Alexandria"}, {"formula": "LaMgZn5", "space_group": "Pnma", "share_of_atoms": 0.215, "formation_energy_eV_per_atom": -0.319, "structure_is_by_analogy": true}, {"formula": "MgZn2", "space_group": "P6_3/mmc", "share_of_atoms": 0.185, "formation_energy_eV_per_atom": -0.165, "structure_is_from": "the Materials Project"}], "energy_above_that_mixture_meV_per_atom": 0}, "structure": {"cell": {"a": 5.383, "b": 9.468, "c": 9.595}, "sites": [["La", "2a", 0, 0, 0], ["Mg", "4g", 0, 0.3498, 0], ["Mg", "4h", 0, 0.2982, 0.5], ["Mg", "4i", 0, 0, 0.3469], ["Zn", "4j", 0.5, 0, 0.2223], ["Zn", "8k", 0.25, 0.25, 0.25]], "relaxed_in": "r²SCAN", "before_relaxation": {"source": "a calculated one from the Alexandria database", "space_group": "Immm", "cell": {"a": 5.528, "b": 9.483, "c": 9.593}, "sites": [["La", "2a", 0, 0, 0], ["Mg", "4g", 0, 0.3488, 0], ["Mg", "4h", 0, 0.298, 0.5], ["Mg", "4i", 0, 0, 0.347], ["Zn", "4j", 0.5, 0, 0.224], ["Zn", "8k", 0.25, 0.25, 0.25]]}}, "notes_on_the_results": {"notes": ["The relaxed crystal is itself among the listed phases, one from Alexandria.", "No lower state came from starting with parallel spins."]}, "run_times": {"relaxation_and_ground_state": ["The learned potential PET-MAD, first guess at the structure, which DFT may not use (13 atoms): 15 s on 4 vCPUs (AMD EPYC).", "r²SCAN single point, 4 runs (13 atoms): from 11 s (144 k-points, light settings) to 22 s (144 k-points, spin-polarised, light settings) on 4 vCPUs (AMD EPYC), summing to 68 s.", "r²SCAN single point (13 atoms, 360 k-points): 9 s on 16 vCPUs (AMD EPYC).", "r²SCAN relaxation, 2 runs (13 atoms): 9 s (160 k-points, 5 steps) and 15 s (360 k-points, 4 steps) on 16 vCPUs (AMD EPYC).", "r²SCAN single point with band energies (13 atoms, 180 k-points, bands at 145 k-points): 12 s on 16 vCPUs (AMD EPYC).", "Together these used 18 vCPU-minutes."]}}